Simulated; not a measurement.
{"formula": "Ba3SiO3(PO4)(OH)", "space_group": "C2", "property": "relaxed structure and formation energy", "method": {"name": "r²SCAN", "program": "dft", "known_error": "On oxides and halides in our tests, it missed measured formation enthalpies by 0.07 eV per atom and volumes by 1% on average. Its competing phases and elements may have used any of our builds. Put on one zero, their energies agreed within 0.13 meV per atom in nine of ten, but about one magnetic run in fifty ended in another state."}, "notes": ["A learned potential took the relaxation's first steps, and DFT finished it. No distortion of lower symmetry was looked for, except any that an order of spins or orbitals brings, so the crystal may be unstable against one.", "The hull is built from a list of measured and predicted phases of these elements, in the same method. Most of those were relaxed by a learned potential and then loosely by DFT, which in a few left the potential's cell as it was.", "A label such as Ba1 counts that element's sites, in the structure's order.", "Our list of phases has no other structure of this formula, so none was compared.", "The gap in r²SCAN is typically 20 to 30% too narrow, by our tests."], "values": {"formation_energy_eV_per_atom": -2.969, "energy_above_hull_meV_per_atom": 3, "cohesive_energy_eV_per_atom": 5.77, "band_gap_eV": 5.87, "gap_is_direct": true, "least_direct_gap_eV": 5.87, "density_g_per_cm3": 5.02, "volume_Å3_per_atom": 14.16, "magnetic_order": "none", "dimensions_of_bonding": 3, "is_polar": true, "nearest_neighbours_Å": {"H–O": 0.99, "P–O": 1.54, "Si–O": 1.61, "Ba–O": 2.67}, "neighbours": {"Ba1, Ba2 and Ba3": "10 O at 2.69 to 3.16 Å [more O from 3.59 Å]", "Ba4": "10 O at 2.67 to 2.99 Å", "H": "1 O at 0.99 Å, facing 1 O at 1.73 Å (O–H···O 174°)", "Si": "4 O (1 at 1.61, 2 at 1.62 and 1 at 1.73 Å) [SiO₄ tetrahedron, angles 103 to 114°]", "P": "4 O (1 at 1.54, 2 at 1.55 and 1 at 1.56 Å)", "O1": "1 H at 0.99 Å, 1 Si at 1.73 Å and 3 Ba (1 at 2.82, 1 at 3.13 and 1 at 3.15 Å)", "O2": "1 P at 1.56 Å and 3 Ba (1 at 2.74, 1 at 3.11 and 1 at 3.16 Å)", "O3, O5 and O6": "1 P at 1.54 to 1.55 Å and 4 Ba at 2.72 to 3.11 Å", "O4, O7 and O8": "1 Si at 1.61 to 1.62 Å and 4 Ba at 2.67 to 2.95 Å"}, "shortest_distances_of_other_pairs_Å": {"Ba–Si": 3.4, "Ba–Ba": 3.61}, "lowest_mixture_of_other_formulas": [{"formula": "Ba5(PO4)3(OH)", "space_group": "P6_3", "share_of_atoms": 0.524, "formation_energy_eV_per_atom": -3.017, "structure_is_from": "Alexandria"}, {"formula": "BaSiO3", "space_group": "C2/c", "share_of_atoms": 0.268, "formation_energy_eV_per_atom": -3.243, "structure_is_from": "the Materials Project"}, {"formula": "Ba2SiO4", "space_group": "Pnma", "share_of_atoms": 0.125, "formation_energy_eV_per_atom": -3.263, "structure_is_from": "the Materials Project"}, {"formula": "Ba(OH)2·3H2O", "space_group": "Pnma", "share_of_atoms": 0.083, "formation_energy_eV_per_atom": -1.385, "structure_is_from": "the Materials Project"}], "energy_above_that_mixture_meV_per_atom": 3}, "structure": {"cell": {"a": 14.517, "b": 5.706, "c": 9.822, "beta": 102.88}, "sites": [["Ba", "2a", 0, 0, 0], ["Ba", "2b", 0, 0.4902, 0.5], ["Ba", "4c", 0.1898, 0.502, 0.8965], ["Ba", "4c", 0.1954, 0.9849, 0.4019], ["H", "4c", 0.0039, 0.1877, 0.2702], ["Si", "4c", 0.1234, 0.0029, 0.7106], ["P", "4c", 0.1115, 0.4811, 0.2072], ["O", "4c", 0.0021, 0.0384, 0.681], ["O", "4c", 0.0023, 0.4497, 0.1803], ["O", "4c", 0.137, 0.707, 0.1384], ["O", "4c", 0.1427, 0.7657, 0.6328], ["O", "4c", 0.1498, 0.491, 0.3671], ["O", "4c", 0.1514, 0.2629, 0.1468], ["O", "4c", 0.1561, 0.9929, 0.8793], ["O", "4c", 0.1583, 0.236, 0.6432]], "relaxed_in": "r²SCAN", "before_relaxation": {"source": "a calculated one from the Open Quantum Materials Database", "space_group": "C2", "cell": {"a": 14.512, "b": 5.724, "c": 9.827, "beta": 103.05}, "sites": [["Ba", "2a", 0, 0, 0], ["Ba", "2b", 0, 0.4847, 0.5], ["Ba", "4c", 0.1892, 0.5029, 0.8962], ["Ba", "4c", 0.1938, 0.9819, 0.4019], ["H", "4c", 0.0027, 0.1945, 0.2664], ["Si", "4c", 0.1232, 0.0028, 0.711], ["P", "4c", 0.1116, 0.4784, 0.2074], ["O", "4c", 0.0013, 0.0428, 0.6822], ["O", "4c", 0.0016, 0.4441, 0.1799], ["O", "4c", 0.136, 0.705, 0.1372], ["O", "4c", 0.1412, 0.765, 0.6311], ["O", "4c", 0.1501, 0.4904, 0.3683], ["O", "4c", 0.1524, 0.2596, 0.1475], ["O", "4c", 0.1565, 0.9897, 0.881], ["O", "4c", 0.1594, 0.2369, 0.6444]]}}, "notes_on_the_results": {"notes": ["Through its 10 O, each Ba shares faces with 6 Ba, edges with 1 to 4 Ba, 1 to 2 Si and 1 to 2 P, and corners with 0 to 6 Ba, 0 to 3 Si and 0 to 3 P. Through its 4 O, Si shares edges with 5 Ba, and corners with 5 Ba. Through its 4 O, P shares edges with 5 Ba, and corners with 5 Ba.", "The formation energy is relative to bcc Ba, H₂ molecules, diamond Si, black P (measured enthalpies usually start from red P or else from white P, which lies higher) and O₂ molecules.", "No moments survive from a start with parallel spins.", "The band gap is direct, at Γ."]}, "run_times": {"relaxation_and_ground_state": ["The learned potential PET-MAD, first guess at the structure, which DFT may not use (28 atoms): 15 s on 4 vCPUs (AMD EPYC).", "r²SCAN single point, 2 runs (28 atoms): 14 s (108 k-points) and 20 s (30 k-points, spin-polarised) on 16 vCPUs.", "r²SCAN relaxation (28 atoms, 30 k-points, 7 steps): 18 s on 16 vCPUs (Intel Xeon).", "r²SCAN single point with band energies, 2 runs (28 atoms, 30 k-points): 18 s (bands at 78 k-points) and 24 s (bands at 23 k-points) on 16 vCPUs.", "Together these used 26 vCPU-minutes."]}}